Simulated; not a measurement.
{"formula": "AgPO3", "space_group": "P2_1/c", "property": "point defect", "of": {"defect": "interstitial Li"}, "method": {"name": "r²SCAN supercell at one k-point, searched from several starting structures in PBEsol, corrected for its size, and set against HSE06's band edges", "program": "VASP 6.6.1, with our DFT code for the band edges and the permittivity, and pydefect 0.10.1 for the correction"}, "notes": ["Charges from +1 to −1 were calculated, in a supercell of 80 atoms whose images lie 10.4 Å apart. There, at one mean-value k-point, away from Γ, VASP relaxed seven defect structures with PBEsol, and then, with r²SCAN, the best at each charge that the defect held. A relaxation stops, often at its first step in the second functional, once it is predicted to gain under 4 meV more in the first or 8 meV in the second, and that gain is counted. One that runs out of steps may have up to 50 meV left. The size correction (after Kumagai and Oba) uses a static permittivity of 7.1 to 10.5 by axis.", "Only its likeliest places were calculated, so a lower one may have been missed. Only the nearest neighbours are listed, so longer bonds may be left out. HSE06 often makes so wide a gap too narrow, by a few tenths of an eV or, in the widest, by over 2 eV, so levels may lie further from one edge or both than is given, and one just inside the true gap may be missed. The edges' error also passes into the formation energies of charged states, and of those with a shallow or localised carrier.", "The remaining notes are on the crystal's structure and ground state.", "A crystal with this formula and space group has been made, but this one began from another, predicted structure, and needn't have the same arrangement of atoms.", "r²SCAN puts Cu's and Ag's filled d levels too high, so such a compound's gap is typically 0.8 to 1.5 eV too narrow, and can close."], "caution": "Some of these results are doubtful; see the notes after them.", "values": {"host_band_gap_eV": 3.82, "stable_charges": [1, 0], "further_charges_may_be_stable": true, "transition_levels": [{"charges": "+1/0", "above_valence_band_eV": 3.14, "below_conduction_band_eV": 0.68, "kind": "electron localised at the defect"}], "formation_energy_with_fermi_level_at_valence_band_top_eV": {"+1": -0.66, "0": 2.48, "-1": 6.91}, "formation_energy_with_fermi_level_in_mid_gap_eV": 1.25, "growth_for_these_energies": {"favours_the_defect": "most", "chemical_potentials_from_elements_at_0_K_eV": {"Li": -3.81}, "in_equilibrium_with": ["elemental Ag", "solid LiPO₃ from the Materials Project"]}, "unpaired_electrons": {"+1": 0, "0": 1}, "capture_of_a_carrier": {"charge_before": 0, "captures": "hole", "zero_phonon_line_eV": 3.14, "relaxation_energy_eV": 1.29, "mean_phonon_energy_meV": 43, "huang_rhys_factor": null, "classical_barrier_to_nonradiative_capture_eV": 0.67, "emission_peak_if_radiative_eV": 1.85, "emission_width_at_300_K_eV": 0.67}}, "structure": {"cell": {"a": 5.825, "b": 4.278, "c": 11.272, "beta": 109.72}, "sites": [["Ag", "4e", 0.1685, 0.139, 0.4222], ["P", "4e", 0.3563, 0.6277, 0.6709], ["O", "4e", 0.1174, 0.4928, 0.6679], ["O", "4e", 0.4335, 0.6309, 0.2868], ["O", "4e", 0.3842, 0.7256, 0.0565]], "relaxed_in": "r²SCAN", "starting_structure": "a calculated one from the Alexandria database"}, "ground_state": {"method": "r²SCAN", "program": "our DFT code", "energy_above_hull_meV_per_atom": 14, "magnetic_order": "none"}, "notes_on_the_results": {"notes": ["Aligned by the mean electrostatic potential, HSE06's valence-band top lies 0.89 eV below r²SCAN's, and its conduction-band bottom 0.42 eV above r²SCAN's, whose gap is 2.51 eV with the supercell's settings. Unless it is said below, a deep level stays put while those edges move, so its depth changes by that edge's shift.", "At the level (+1/0) the electron is localised on a pair of Ag that were 3.23 Å apart. Its energy is taken from the orbital that it fills, in the distorted cell with that orbital empty, since r²SCAN would spread it out, and moves with the conduction-band bottom from r²SCAN to HSE06. It isn't known whether the defect can turn negative, since no starting structure put a second electron into the first one's distortion.", "At a charge of +1, it has 3 O at 1.83 to 2.00 Å, and 2 Ag atoms have moved 0.6 to 0.7 Å away from it. At a charge of 0 the defect has the localised electron. It is shared by two Ag, which close from 3.23 to 2.70 Å and hold 34% and 27% of its orbital.", "At a charge of −1 it or the atoms near it can rearrange, but the best such structure that was found misses being stable by 0.61 eV where it comes nearest: it has 2 O at 1.87 to 1.92 Å, and 2 Ag atoms have moved 0.9 to 1.0 Å off their sites.", "From its element at 0 K, whatever else that would form, it costs 3.81 eV less.", "At a charge of 0 the defect can capture a hole from the valence-band top, which frees 3.14 eV. The atoms then move, by 11.6 amu^½ Å in mass-weighted distance, and give 1.29 eV to phonons, so the emission peaks at 1.85 eV. Of that relaxation, 0.39 eV is the correction for the cell's size, mostly for the ions' polarisation beyond it. The motion and its forces are only those within the cell. By the forces that set off that motion, the phonons' mean energy is 43 meV, and so the Huang–Rhys factor is 30. That makes the band 0.56 eV wide at half its height in the cold, and 0.67 eV at 300 K. The two states' parabolas cross 0.67 eV up, which is the classical barrier to capture without light. Any error in HSE06's gap passes into these energies. Stiff modes rule the phonons' mean energy, and far softer ones the atoms' motion, so that Huang–Rhys factor can't be trusted. The hole is taken from its band's edge, though by this method it first traps itself in this crystal, by 0.66 eV, which would lower the zero-phonon line by as much. In our tests in GaN, this method's emission peaks were 0.15 to 0.9 eV too low.", "O₂ is taken as no richer than at 1000 K and 1 bar, and all else is at 0 K. With the Fermi level less than 0.66 eV above the valence-band top its energy is below zero, so it would form until it had pushed the Fermi level back.", "The remaining notes are on the crystal's structure and ground state.", "The crystal's relaxation moved far from the starting structure.", "The crystal lies 14 meV per atom above another structure of this formula, a measured one (COD 2229539) in space group P2_1/c too but with its atoms arranged differently."], "on_the_method": {"known_error": "This sort of defect wasn't checked systematically, but donors' levels deeper than 0.1 eV were 0.4 eV from measured ones on average, and anion vacancies' 0.6 eV; formation energies were 0.5 eV off for Schottky and Frenkel pairs, nearly all in halides, and a like calculation of neutral oxygen vacancies was 0.8 eV off."}}, "run_times": {"this_property": ["Our DFT code, r²SCAN single point (20 atoms, 36 k-points): 13 s on 4 vCPUs (Intel Xeon).", "Our DFT code, r²SCAN single point (20 atoms, 150 k-points): 10 s on 16 vCPUs (Intel Xeon).", "Our DFT code, HSE06 single point (20 atoms, 40 k-points): 70 s on 16 vCPUs (Intel Xeon).", "Our DFT code, r²SCAN single point with band energies (20 atoms, 80 k-points, bands at 4 k-points): 25 s on 4 vCPUs (Intel Xeon).", "Our DFT code, r²SCAN DFPT Γ-point phonons, permittivity and Born charges with their ground state (20 atoms, 60 k-points, further k-points of its own for the field's response): 87 s on 16 vCPUs (Intel Xeon).", "pydefect, finite-size charge corrections, 10 runs: 1 to 3 s each on 4 vCPUs (AMD EPYC), summing to 17 s.", "Its runs, timed or not, include those on the perfect crystal, and any on an element, but not those behind its hull of competing phases."]}}